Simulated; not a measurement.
{"formula": "TlCoCl3", "space_group": "Pbca", "property": "Bader charges", "method": {"name": "r²SCAN+U (U = 2.3 eV on Co), with Bader's analysis of the density", "program": "our DFT code", "known_error": "In our tests on over 100 crystals, our DFT code's and VASP's mean charges of an element differed by 0.01 e in the median, and by about 0.3 e at most, in perchlorates, where our DFT code's match a calculation with all the electrons."}, "notes": ["A Bader charge is not an oxidation state: in a salt it's usually smaller, and in an alloy it also counts how the atoms share the space.", "Our own script averages the atoms' charges, and gives any maximum of the density on a bond between two like atoms of a non-metal or metalloid to those atoms.", "The values leave out spin–orbit coupling.", "The remaining notes are on the crystal's structure and ground state.", "In our tests on five chlorides and bromides, the gap in r²SCAN with a U was up to 1.5 eV too narrow.", "r²SCAN+U can choose the wrong magnetic order, or give one to a crystal that really has none."], "structure": {"cell": {"a": 6.058, "b": 13.745, "c": 11.994}, "sites": [["Tl", "8c", 0.2437, 0.1272, 0.0823], ["Co", "8c", 0.0647, 0.6227, 0.7497], ["Cl", "8c", 0.1828, 0.0009, 0.8285], ["Cl", "8c", 0.1832, 0.1223, 0.5888], ["Cl", "8c", 0.1835, 0.2452, 0.8279]], "relaxed_in": "r²SCAN+U (U = 2.3 eV on Co)", "starting_structure": "a calculated one from the Materials Project"}, "values": {"mean_charges_e": {"Tl": 0.81, "Co": 1.26, "Cl": -0.69}, "mean_basin_volumes_Å3": {"Tl": 31.6, "Co": 10.3, "Cl": 27.7}}, "ground_state": {"method": "r²SCAN+U", "program": "our DFT code", "energy_above_hull_meV_per_atom": 0, "magnetic_order": "antiferromagnetic"}, "run_times": {"this_property": ["Our DFT code, r²SCAN+U single point with Bader charges (40 atoms, 40 k-points, spin-polarised): 2.3 min on 16 vCPUs (AMD EPYC)."]}}